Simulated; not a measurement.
{"property": "migration barrier, by several methods", "host": "Y2O3", "host_structure": "bixbyite", "defect": "interstitial Ti", "charge": 4, "unpaired_electrons": 0, "definition": "The highest point of the lowest path that was found on which the guest can travel without end in at least one direction, counted from the defect's lowest form (a form is a relaxed local minimum), at a fixed charge and spin. As for diffusion in equilibrium, the path needn't pass through that form, though a guest that starts there has to get out of it first. The guest may take a host atom's site while that atom stays beside it (within 3.3 Å for the lowest form, unless the path has a lower one, and about 4.7 Å on the way, or 0.3 Å more in the larger cell). It leaves out the energy to form the defect, and any trapping at others. That path is r²SCAN's, for travel in all three dimensions. A rough first look in r²SCAN tried the charges +4, +3 and +2. This one was taken as the lowest of those over part of the gap. It needn't be the stable one at a given Fermi level.", "in_every_method": "The structures are r²SCAN's, in fixed supercells on the host's r²SCAN lattice, and the other methods' values are at those. A method shares the doubts of those that it builds on. There is no zero-point, thermal or spin–orbit term, and the two functionals have no added dispersion term. The values are for supercells with no spin polarisation, and a state with opposite moments on two parts of the defect can be lower. A charged cell has a uniform background, and no correction, which would nearly cancel in a barrier.", "check_against_measurements": "The only measured barriers of interstitials in oxides were of H, Li and He in TiO₂, SnO₂ and In₂O₃. The methods agreed far better with each other than with those. The search can miss a lower form or path, which no later method would mend, and a measured barrier can include trapping or be along a harder direction.", "methods": [{"method": "r²SCAN", "program": "dft", "how": "Plane-wave PAW DFT, on the host's r²SCAN lattice, with the supercell fixed and all atoms free. Forms were relaxed from many starts and joined by climbing-image elastic bands, in r²SCAN at 420 eV, in 80 sites with one mean-value k-point. The search then went on from its low forms and hops in 320 sites with the Γ point. In all it took 125 relaxations and 67 bands in r²SCAN. r²SCAN's barrier is from single points on the deciding structures, at 520 eV with one mean-value k-point. Those runs were made earlier, and aren't among the times below.", "known_error": "It missed 5 measured barriers in oxides by 0.42 eV on average (at worst 1.16 too low).", "doubts": ["Some of these results are doubtful; see the notes after them."], "barrier_eV": 1.83, "notes_on_the_results": {"doubts": ["r²SCAN's barrier changed by -0.51 eV from the smaller supercell to the larger, so it may not be converged in the cell's size."]}}, {"method": "HSE06", "program": "dft", "how": "r²SCAN's value, plus the change from r²SCAN to HSE06 in self-consistent single points, in 80 sites at 520 eV with one mean-value k-point.", "known_error": "It missed 5 measured barriers in oxides by 0.44 eV on average (at worst 1.17 too low).", "doubts": ["Some of these results are doubtful; see the notes after them."], "barrier_eV": 1.85, "notes_on_the_results": {"doubts": ["r²SCAN's value in the smaller cell, where this and the later corrections are taken, differs from the larger cell's by 0.52 eV."]}}, {"method": "RPA+ on r²SCAN's orbitals", "program": "dft", "how": "r²SCAN's value, plus the change from r²SCAN to exact exchange with random-phase correlation and a local short-range correction, evaluated once on r²SCAN's orbitals. That is for the whole cell of 80 sites at 500 eV, without the cores' correlation, at the one k-point (½, ½, 0).", "known_error": "It missed 5 measured barriers in oxides by 0.47 eV on average (at worst 1.16 too low). Another k-point moved its change by up to 0.24 eV in a test with a small gap, and by 0.03 or less in four others.", "barrier_eV": 1.86, "each_run_with_its_scf": ["11.9 minutes on 32 vCPUs, with 19 GiB", "16.1 minutes on 32 vCPUs, with 19 GiB"]}, {"method": "RPA+ on HSE06's orbitals", "program": "dft", "how": "HSE06's value, plus the change from HSE06 to exact exchange with random-phase correlation and a local short-range correction, evaluated once on HSE06's orbitals. That is for the whole cell of 80 sites at 500 eV, without the cores' correlation, at the one k-point (½, ½, 0).", "known_error": "It missed 5 measured barriers in oxides by 0.47 eV on average (at worst 1.16 too low). Other k-points moved its change by up to 0.05 eV in five hops in Si and Ge.", "barrier_eV": 1.86, "each_run_with_its_scf": ["23.4 minutes on 32 vCPUs, with 22 GiB", "21.0 minutes on 32 vCPUs, with 22 GiB"]}, {"method": "CCSD(T) embedded in RPA+", "program": "dft", "how": "The value in RPA+ on HSE06's orbitals, plus the change when coupled cluster with singles, doubles and perturbative triples replaces it for 80 electrons on and around 1 Ti, 5 O and 4 Y, in the same cell and at the same k-point. It keeps about 8 to 11 virtual natural orbitals for each occupied one, with an MP2 correction for more. The rest of the crystal stays in RPA+.", "known_error": "It missed 5 measured barriers in oxides by 0.46 eV on average (at worst 1.13 too low). A larger region or more virtual orbitals moved it by up to 0.03 eV in five simple closed-shell hops.", "barrier_eV": 1.83, "each_run_with_its_scf_and_rpa": ["86.5 minutes on 60 vCPUs, with 45 GiB", "87.7 minutes on 60 vCPUs, with 45 GiB"]}], "warnings_in_those_runs": {"correlation_precision": "With these settings, the correlated method runs partly below double precision."}, "structures": {"about": "r²SCAN's places in the smaller cell, in Å, of the atoms near the change, at the minimum and then at the saddle, where like atoms are paired by nearness. The saddle needn't lie beside the minimum, so the arrows needn't show a single hop, and an atom's periodic image may be nearer to the guest than the place that is shown. A star marks CCSD(T)'s region.", "unit_cell_ang": [[10.609, 0.0, 0.0], [0.0, 10.609, 0.0], [0.0, 0.0, 10.609]], "supercell_ang": [[0.0, 10.609, 0.0], [10.609, 0.0, 0.0], [0.0, 0.0, -10.609]], "atoms": ["Ti* 0.00 0.00 0.00 → 0.26 -0.72 -0.26", "O* 1.27 -3.71 -1.32 → 0.95 -2.39 -0.92", "O* 1.15 1.04 -0.95 → 1.12 0.68 -1.06", "O* 1.15 -1.04 0.95 → 1.33 -0.95 1.23", "O* -0.84 1.12 1.21 → -0.79 0.88 1.03", "O* -0.85 -1.12 -1.21 → -1.23 -1.12 -1.42", "Y* -0.26 -2.96 0.11 → -0.57 -3.32 0.40", "Y* 2.20 -5.30 0.00 → 2.27 -5.51 0.17", "Y* 2.46 -2.66 -2.97 → 2.41 -2.50 -2.92", "Y* -0.16 -4.96 -2.70 → -0.27 -5.07 -2.77", "O -1.63 -1.48 1.36 → -1.52 -1.63 1.32", "O -1.63 1.48 -1.36 → -1.69 1.67 -1.48", "Y -2.78 0.00 0.00 → -2.62 0.08 -0.07", "O 0.93 -6.58 -1.56 → 0.96 -6.49 -1.47", "O -1.59 -4.17 -1.07 → -1.59 -4.32 -1.15", "O 0.93 -4.03 1.56 → 0.99 -4.19 1.55", "O 3.67 -1.62 -1.38 → 3.75 -1.64 -1.36", "Y 3.06 0.00 0.00 → 3.10 -0.03 0.05", "Y -0.23 0.36 -2.93 → -0.33 0.38 -2.95", "O 1.21 -4.16 -4.25 → 1.20 -4.12 -4.08", "Y -0.23 -0.36 2.93 → -0.17 -0.33 2.82", "Y -0.26 2.96 -0.11 → -0.23 2.70 -0.09", "O 0.83 -1.29 -3.85 → 0.79 -1.25 -3.89"]}, "run_times": ["r²SCAN single point, in the DFT code, 2 runs (81 atoms): 12 to 13 s each on 16 vCPUs (AMD EPYC).", "HSE06 single point, in the DFT code, 2 runs (81 atoms): 56 to 60 s each on 16 vCPUs (AMD EPYC).", "RPA+ single point on r²SCAN's orbitals, in the DFT code, 2 runs (81 atoms): 716 to 964 s each on 32 vCPUs (AMD EPYC).", "RPA+ single point on HSE06's orbitals, in the DFT code, 2 runs (81 atoms): 1,261 to 1,405 s each on 32 vCPUs (AMD EPYC).", "CCSD(T) within RPA+ single point on HSE06's orbitals, in the DFT code, 2 runs (81 atoms): 5,191 to 5,261 s each on 60 vCPUs (Intel Xeon)."]}